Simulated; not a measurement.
{"formula": "Ca2NiGa7", "space_group": "P-4m2", "property": "relaxed structure and formation energy", "method": {"name": "r²SCAN", "program": "dft", "known_error": "On alloys and other crystals with few anions or none in our tests, it missed measured formation enthalpies by 0.05 eV per atom and volumes by 1.5% on average. Its competing phases and elements may have used any of our builds. Put on one zero, their energies agreed within 0.13 meV per atom in nine of ten, but about one magnetic run in fifty ended in another state."}, "notes": ["A learned potential took the relaxation's first steps, and DFT finished it. No distortion of lower symmetry was looked for, except any that an order of spins or orbitals brings, so the crystal may be unstable against one.", "The hull is built from a list of measured and predicted phases of these elements, in the same method. Most of those were relaxed by a learned potential and then loosely by DFT, which in a few left the potential's cell as it was.", "In our tests the cohesive energies of 22 transition metals missed by 0.4 eV per atom on average, and a compound carries its elements' errors in proportion.", "The states at the Fermi level are averaged over about 0.1 eV.", "A label such as Ga1 counts that element's sites, in the structure's order.", "The formation energy is relative to fcc Ca, ferromagnetic fcc Ni and α-Ga.", "Our list of phases has no other structure of this formula, so none was compared."], "structure": {"cell": {"a": 4.16, "c": 10.779}, "sites": [["Ca", "2g", 0, 0.5, 0.2393], ["Ni", "1a", 0, 0, 0], ["Ga", "1b", 0.5, 0.5, 0], ["Ga", "1c", 0.5, 0.5, 0.5], ["Ga", "1d", 0, 0, 0.5], ["Ga", "2g", 0, 0.5, 0.6429], ["Ga", "2g", 0, 0.5, 0.874]], "relaxed_in": "r²SCAN", "before_relaxation": {"source": "a calculated one from the Alexandria database", "space_group": "P-4m2", "cell": {"a": 4.208, "c": 10.934}, "sites": [["Ca", "2g", 0, 0.5, 0.2389], ["Ni", "1a", 0, 0, 0], ["Ga", "1b", 0.5, 0.5, 0], ["Ga", "1c", 0.5, 0.5, 0.5], ["Ga", "1d", 0, 0, 0.5], ["Ga", "2g", 0, 0.5, 0.6436], ["Ga", "2g", 0, 0.5, 0.8741]]}}, "values": {"formation_energy_eV_per_atom": -0.431, "energy_above_hull_meV_per_atom": 59, "cohesive_energy_eV_per_atom": 3.3, "band_gap_eV": 0.0, "states_at_fermi_level_per_eV_per_atom": 0.32, "unenhanced_sommerfeld_coefficient_mJ_per_K2_per_mol_of_atoms": 0.76, "density_g_per_cm3": 5.58, "volume_Å3_per_atom": 18.66, "magnetic_order": "none", "dimensions_of_bonding": 3, "is_polar": false, "nearest_neighbours_Å": {"Ga–Ga": 2.48, "Ni–Ga": 2.48, "Ca–Ga": 3.18}, "neighbours": {"Ca": "14 Ga at 3.18 to 3.50 Å and 2 Ni at 3.31 Å", "Ni": "8 Ga (4 at 2.48 and 4 at 2.94 Å) and 4 Ca at 3.31 Å [distorted cuboctahedron]", "Ga1": "4 Ga at 2.48 Å, 4 Ni at 2.94 Å and 4 Ca at 3.31 Å [distorted cuboctahedron]", "Ga2 and Ga3": "8 Ga (4 at 2.59 and 4 at 2.94 Å) and 4 Ca at 3.50 Å [distorted cuboctahedron]", "Ga4": "5 Ga (1 at 2.49 and 4 at 2.59 Å) and 4 Ca at 3.20 Å", "Ga5": "2 Ni at 2.48 Å, 3 Ga (2 at 2.48 and 1 at 2.49 Å) and 4 Ca at 3.18 Å"}, "lowest_mixture_of_other_formulas": [{"formula": "CaGa2", "space_group": "P6_3/mmc", "share_of_atoms": 0.375, "formation_energy_eV_per_atom": -0.601, "structure_is_from": "the Materials Project"}, {"formula": "CaGa4", "space_group": "I4/mmm", "share_of_atoms": 0.375, "formation_energy_eV_per_atom": -0.422, "structure_is_from": "the Materials Project"}, {"formula": "Ni2Ga3", "space_group": "P-3m1", "share_of_atoms": 0.25, "formation_energy_eV_per_atom": -0.426, "structure_is_from": "the Materials Project"}], "energy_above_that_mixture_meV_per_atom": 59}, "notes_on_the_results": {"notes": ["No lower state came from starting with parallel or opposed spins."]}, "run_times": {"relaxation_and_ground_state": ["The learned potential PET-OMat, first guess at the structure, which DFT may not use (10 atoms): 9 s on 4 vCPUs (AMD EPYC).", "r²SCAN single point, 7 runs (10 atoms): from 11 s (196 k-points, light settings) to 24 s (486 k-points) on 4 vCPUs (AMD EPYC), summing to 1.9 min.", "r²SCAN single point, 3 runs (20 atoms, spin-polarised, light settings): from 12 s (100 k-points) to 19 s (128 k-points) on 16 vCPUs (AMD EPYC), summing to 44 s.", "r²SCAN relaxation (10 atoms, 196 k-points, 6 steps): 29 s on 4 vCPUs (AMD EPYC).", "r²SCAN relaxation (10 atoms, 486 k-points, 5 steps): 16 s on 16 vCPUs (AMD EPYC).", "r²SCAN single point with band energies (10 atoms, 256 k-points, bands at 126 k-points): 13 s on 16 vCPUs (AMD EPYC).", "Together these used 30 vCPU-minutes."]}}